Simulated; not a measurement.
{"formula": "Eu3In2P4", "space_group": "Pnnm", "property": "relaxed structure and ground state", "method": {"name": "LDA", "program": "dft", "in_general": "The crystal is relaxed with density functional theory in a plane-wave PAW code, using LDA, the local density approximation, with spin. DFT starts from a learned potential's guess (PET-MAD or PET-OMat) where that lies near the starting structure, and from the starting structure too where the guess goes far. A few collinear magnetic orders are tried wherever a moment survives, and the relaxation keeps the starting symmetry unless such an order lowers it. All this is at 0 K, for perfectly ordered crystals, without zero-point energy, spin–orbit coupling, a Hubbard U or long-range dispersion forces.", "caveats": ["Its PAW files were made for PBE, and in tests two programs' LDA formation energies typically differed by 0.01 eV per atom, and by 0.02 in oxides."]}, "values": {"volume_Å3_per_atom": 22.88, "density_g_per_cm3": 6.53, "formation_energy_eV_per_atom": -0.937, "band_gap_eV": 0.0, "magnetic_order": "ferromagnetic", "net_spin_moment_μB_per_formula_unit": 20.86, "largest_atomic_spin_moment_μB": 6.68}, "structure": {"cell": {"a": 6.298, "b": 15.542, "c": 4.207}, "sites": [["Eu", "2a", 0, 0, 0], ["Eu", "4g", 0.2976, 0.1965, 0], ["In", "4g", 0.1498, 0.409, 0], ["P", "4g", 0.2148, 0.8265, 0], ["P", "4g", 0.2519, 0.5707, 0]], "relaxed_in": "LDA", "starting_structure": "a measured one from the Crystallography Open Database", "before_relaxation": {"space_group": "Pnnm", "cell": {"a": 6.699, "b": 16.097, "c": 4.271}, "sites": [["Eu", "2a", 0, 0, 0], ["Eu", "4g", 0.2901, 0.1985, 0], ["In", "4g", 0.1376, 0.4138, 0], ["P", "4g", 0.2395, 0.8324, 0], ["P", "4g", 0.2425, 0.5687, 0]]}}, "measured": ["Measured at 90 K: a = 6.699 Å, b = 16.097 Å and c = 4.271 Å (Jiang et al., Inorganic Chemistry, 2005; COD 4309280). The relaxed volume is 10.6% smaller. In the measured cell, the relaxed fractional coordinates put every atom within 0.20 Å of its measured place."], "notes_on_the_results": {"notes": ["Relaxed Eu₃In₂P₄: space group Pnnm, 18 atoms in the primitive cell, 22.88 Å³ per atom, 6.53 g/cm³", "Neighbours: Eu1 has 6 P (4 at 2.84 and 2 at 3.02 Å), 4 In at 3.36 Å and 2 Eu at 3.58 Å [EuP₆ octahedron, angles 84 to 96°]. Eu2 has 6 P at 2.89 to 3.25 Å, 3 In (1 at 3.43 and 2 at 3.47 Å) and 1 Eu at 3.58 Å [EuP₆ octahedron, uneven bonds, angles 80 to 96°]. In has 4 P (1 at 2.55, 1 at 2.59 and 2 at 2.61 Å), 5 Eu (2 at 3.36, 1 at 3.43 and 2 at 3.47 Å) and 1 In at 3.40 Å [InP₄ tetrahedron, angles 97 to 113°]. P1 has 2 In at 2.61 Å (108° apart) and 5 Eu at 2.92 to 3.25 Å. P2 has 2 In at 2.55 and 2.59 Å and 4 Eu (2 at 2.84 and 2 at 2.89 Å).", "Formation energy: −0.937 eV per atom, from bcc Eu (space group Im-3m, antiferromagnetic in LDA), tetragonal In (space group I4/mmm) and black P (space group Cmce; measured enthalpies usually start from red P or else from white P, which lies higher).", "Magnetism: ferromagnetic, with a net moment of 20.86 μB per formula unit (μ₀M = 1.181 T). The moments within atomic spheres, whose radii are about 0.4 of each atom's shortest bond and so grow with it, are Eu1 6.60, Eu2 6.68 μB.", "This is the lowest state found from ten collinear starts. On the structure relaxed from parallel spins, rougher runs with fewer k-points give the states these energies in meV per Eu, by the share of pairs that are opposed: parallel, 0; none of Eu1–Eu2 at 3.58 Å, all of Eu2–Eu2 at 4.14 Å and none of Eu1–Eu2 at 5.38 Å, +10.9; all of Eu1–Eu2 at 3.58 Å, none of Eu2–Eu2 at 4.14 Å and all of Eu1–Eu2 at 5.38 Å, +16.8. With each relaxed and with the full k-points, the best other state lies 10.8 meV per Eu higher. The list leaves out further states, from +17.7 up.", "Band gap (LDA): none, as the valence and conduction bands overlap, by at least 0.38 eV. The density of states at the Fermi level, averaged over about 0.1 eV, is 0.28 per eV per atom. Its spin polarisation is 59%, in favour of the majority spin. It isn't a half-metal: the minority spin has a gap of 0.68 eV, but the Fermi level lies 0.26 eV above it. But LDA puts europium's filled 4f states too high, which often closes a gap, and makes what is said of the two spins unreliable. The electrons here nearly fill whole bands, so the real crystal may well be a semiconductor."], "on_the_method": {"caveats": ["The density of states at the Fermi level, averaged over about 0.1 eV, is 0.28 per eV per atom. Its spin polarisation is 59%, in favour of the majority spin. It isn't a half-metal: the minority spin has a gap of 0.68 eV, but the Fermi level lies 0.26 eV above it. But LDA puts europium's filled 4f states too high, which often closes a gap, and makes what is said of the two spins unreliable."]}}, "run_times": {"this_calculation": ["LDA single point, 5 runs (18 atoms, spin-polarised): from 20 s (96 k-points, light settings) to 30 s (84 k-points, light settings) on 4 vCPUs, summing to 2.2 min.", "LDA single point, 11 runs (spin-polarised): from 12 s (18 atoms, 216 k-points, light settings) to 72 s (72 atoms, 54 k-points, light settings) on 16 vCPUs, summing to 5.2 min.", "LDA relaxation, 2 runs (18 atoms, spin-polarised): 46 s (100 k-points, 6 steps) and 50 s (216 k-points, 4 steps) on 16 vCPUs.", "LDA single point with band energies, 3 runs (18 atoms, 216 k-points, spin-polarised): from 17 s (bands at 4 k-points) to 53 s (bands at 134 k-points) on 16 vCPUs, summing to 1.7 min.", "Together these used 2.4 vCPU-hours."]}}